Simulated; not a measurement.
{"formula": "ErP", "space_group": "Fm-3m", "property": "plasma frequency and Fermi velocity", "method": {"name": "r²SCAN", "program": "Our DFT code and BoltzTraP2 26.3.1", "known_error": "In our tests on 28 metals, its plasma frequencies missed the measured ones by 13% in the median and were mostly too high, most of all in the magnets Fe and FeSn, at 1.7 and 2.6 times the measured."}, "notes": ["BoltzTraP2 interpolated the bands from 165 irreducible k-points. The sums over the Fermi surface are at 300 K, without spin–orbit coupling. The plasma frequency is Drude's, unscreened. All electrons are taken to have one mean free path λ, which isn't calculated. Correlations that make electrons heavier are left out.", "The remaining notes are on the crystal's structure and ground state.", "Er is calculated as trivalent, with its 4f electrons held in the core, so their moment and levels are left out. Its PAW file is pslibrary's, regenerated with an added f projector that was set by agreement with VASP."], "values": {"plasma_frequency_eV": 2.05, "rms_fermi_velocity_1e5_m_per_s": 6.68, "resistivity_times_mean_free_path_1e-16_ohm_m2": 79.9}, "structure": {"cell": {"a": 5.605}, "sites": [["Er", "4a", 0, 0, 0], ["P", "4b", 0.5, 0.5, 0.5]], "relaxed_in": "r²SCAN", "starting_structure": "a calculated one from the Materials Project"}, "ground_state": {"method": "r²SCAN", "program": "our DFT code", "energy_above_hull_meV_per_atom": 0, "magnetic_order_without_4f_moments": "none"}, "run_times": {"this_property": ["Our DFT code, r²SCAN single point with band energies, 3 runs (2 atoms, 1,024 k-points): from 3 s (bands at 72 k-points) to 6 s (bands at 320 k-points) on 4 vCPUs (AMD EPYC), summing to 15 s.", "BoltzTraP2, band interpolation and Boltzmann transport, 2 runs (2 atoms, 4 bands): 8 s (165 irreducible k-points) and 9 s (72 irreducible k-points) on 4 vCPUs (Intel Xeon).", "Together these used 2.1 vCPU-minutes."]}}